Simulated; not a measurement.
{"formula": "Ti2CrAl", "space_group": "P4/mmm", "property": "relaxed structure and formation energy", "method": {"name": "r²SCAN", "program": "dft", "known_error": "On magnetic metals in our tests, it missed measured formation enthalpies by 0.08 eV per atom and volumes by 2% on average. Its competing phases and elements may have used any of our builds. Put on one zero, their energies agreed within 0.13 meV per atom in nine of ten, but about one magnetic run in fifty ended in another state."}, "notes": ["A learned potential took the relaxation's first steps, and DFT finished it. No distortion of lower symmetry was looked for, except any that an order of spins or orbitals brings, so the crystal may be unstable against one.", "The hull is built from a list of measured and predicted phases of these elements, in the same method. Most of those were relaxed by a learned potential and then loosely by DFT, which in a few left the potential's cell as it was.", "In our tests the cohesive energies of 22 transition metals missed by 0.4 eV per atom on average, and a compound carries its elements' errors in proportion.", "The states at the Fermi level are averaged over about 0.1 eV.", "The formation energy is relative to ω-Ti (lower in r²SCAN than its usual form), antiferromagnetic bcc Cr and fcc Al.", "r²SCAN puts the magnetic metals Cr, Fe and Co too low in energy beside many of their compounds, so one that has been made can seem unstable, most of all where that element is among its competing phases. In our tests, the formation energies of CoSb, Co₂P, Zr₂Co, HfCo₂, FeGe, FeSi and Cr₃Si lay about 0.1 to 0.2 eV per atom above measured ones, but those of Pt's alloys with Cr or Fe (CrPt₃, FePt, FePt₃ and Fe₃Pt) lay about as far below.", "r²SCAN can give a metal moments that are too large, or that the real one lacks, and can choose the wrong order."], "values": {"formation_energy_eV_per_atom": -0.222, "energy_above_hull_meV_per_atom": 54, "cohesive_energy_eV_per_atom": 4.33, "band_gap_eV": 0.0, "states_at_fermi_level_per_eV_per_atom": 0.39, "unenhanced_sommerfeld_coefficient_mJ_per_K2_per_mol_of_atoms": 0.92, "density_g_per_cm3": 4.8, "volume_Å3_per_atom": 15.11, "magnetic_order": "antiferromagnetic", "kind_of_order_is_decided_in_this_method": true, "net_moment_μB_per_formula_unit": 0.0, "dimensions_of_bonding": 3, "is_polar": false, "nearest_neighbours_Å": {"Ti–Cr": 2.62, "Ti–Al": 2.78}, "neighbours": {"Ti": "4 Cr at 2.62 Å, 6 Ti (1 at 2.77, 4 at 3.14 and 1 at 3.36 Å) and 4 Al at 2.78 Å", "Cr": "8 Ti at 2.62 Å and 2 Al at 3.06 Å", "Al": "8 Ti at 2.78 Å, 2 Cr at 3.06 Å and 4 Al at 3.14 Å"}, "shortest_distances_of_other_pairs_Å": {"Cr–Cr": 3.14}, "lowest_mixture_of_other_formulas": [{"formula": "Ti3Cr3Al2", "space_group": "R3m", "share_of_atoms": 0.667, "formation_energy_eV_per_atom": -0.266, "structure_is_from": "our own calculations"}, {"formula": "Ti3Al", "space_group": "P6_3/mmc", "share_of_atoms": 0.333, "formation_energy_eV_per_atom": -0.296, "structure_is_from": "the Materials Project"}], "energy_above_that_mixture_meV_per_atom": 54}, "structure": {"cell": {"a": 3.14, "c": 6.129}, "sites": [["Ti", "2g", 0, 0, 0.2259], ["Cr", "1c", 0.5, 0.5, 0], ["Al", "1d", 0.5, 0.5, 0.5]], "relaxed_in": "r²SCAN", "before_relaxation": {"source": "a calculated one from the Alexandria database", "space_group": "P4/mmm", "cell": {"a": 3.127, "c": 6.169}, "sites": [["Ti", "2g", 0, 0, 0.2251], ["Cr", "1c", 0.5, 0.5, 0], ["Al", "1d", 0.5, 0.5, 0.5]]}}, "notes_on_the_results": {"notes": ["Another structure of this formula, one from the Materials Project in space group F-43m, lies 38 meV per atom below the crystal. That structure has a formation energy of −0.261 eV per atom and 16.0 Å³ per atom, and is listed with 4 atoms in its primitive cell. On its own mesh of k-points, that structure's gap is zero in r²SCAN.", "The relaxed crystal is itself among the listed phases, one from Alexandria."]}, "run_times": {"relaxation_and_ground_state": ["The learned potential PET-OMat, first guess at the structure, which DFT may not use (4 atoms): 7 s on 4 vCPUs (AMD EPYC).", "r²SCAN single point, 8 runs: from 5 s (4 atoms, 512 k-points, light settings) to 23 s (8 atoms, 256 k-points, spin-polarised, light settings) on 4 vCPUs (AMD EPYC), summing to 1.8 min.", "r²SCAN single point (16 atoms, 128 k-points, spin-polarised, light settings): 8 s on 16 vCPUs (AMD EPYC).", "r²SCAN relaxation, 2 runs (4 atoms, spin-polarised, 6 steps): 19 s (576 k-points) and 21 s (512 k-points) on 4 vCPUs (AMD EPYC).", "r²SCAN relaxation, 3 runs (spin-polarised, 5 steps): from 10 s (8 atoms, 288 k-points) to 18 s (4 atoms, 3,388 k-points) on 16 vCPUs (AMD EPYC), summing to 46 s.", "r²SCAN single point, 6 runs (spin-polarised, light settings): from 16 s (4 atoms, 486 k-points) to 84 s (8 atoms, 256 k-points) on 4 vCPUs (AMD EPYC), summing to 4.0 min.", "r²SCAN single point with band energies (8 atoms, 726 k-points, bands at 198 k-points, spin-polarised): 14 s on 16 vCPUs (AMD EPYC).", "Together these used 44 vCPU-minutes."]}}